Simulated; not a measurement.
{"formula": "USbTe", "space_group": "P4/nmm", "property": "surface energy and work function", "of": {"face": "(1 0 0)", "termination": "half a plane of USbTe, with USbTe at 2.16 Å beneath it as cut"}, "method": {"name": "r²SCAN+rVV10 on a slab", "program": "dft", "known_error": "In our r²SCAN tests on four faces of Fe and Ni, work functions were 0.25 to 1.0 eV too low, and Fe's mean surface energy matched measurement; other magnets' are untested."}, "notes": ["The slab was started in the crystal's magnetic order, and no other was tried at the face.", "Its f electrons can settle in other orbitals than the crystal's, which isn't checked directly. In our tests that moved a metal's surface energy by about 0.1 J/m², and made an oxide's far too high.", "The surface stress is rough: in our test on one face of a metal, it went from 0.8 to 1.9 N/m with the mesh and the thickness.", "The moments are sizes, for each element's outermost atoms, however deep those lie. Each is within a sphere whose radius is about 0.4 of its atom's shortest bond, so a change in that bond at the face changes the value by that alone.", "The cut leaves half of one plane on each side, and a face that ends in a whole plane can have very different values.", "The cut breaks 10.0 U–Te (3.20 Å), 5.0 Sb–Sb (3.05 Å) and 5.0 U–Sb (3.30 Å) bonds per nm², for the two new faces together.", "The slab is bare and stoichiometric. A learned potential (PET-OMat) chose its cut and starting positions, from which r²SCAN+rVV10 relaxed it, with its middle held. A reconstruction may have been missed, and no other thickness was tried.", "The values leave out spin–orbit coupling.", "The remaining notes are on the crystal's structure and ground state.", "A partly filled 5f shell has several states in r²SCAN, and a calculation can end in one that is up to 0.1 eV per atom above the lowest, with another gap and another ranking of the magnetic orders. In our tests, r²SCAN's volumes for metals with moments on uranium ran from 4% too small to 7% too large.", "DFT can miss strong correlation in the 5f bands of uranium, so the real states at the Fermi level may be quite different.", "r²SCAN+rVV10 can give a metal moments that are too large, or that the real one lacks, and can choose the wrong order."], "caution": "Some of these results are doubtful; see the notes after them.", "values": {"surface_energy_J_per_m2": 1.12, "work_function_eV": 4.23, "tensile_surface_stress_averaged_over_directions_N_per_m": 1.1, "outer_atoms_move_out_from_slab_middle_A": {"Sb": 0.06, "U": -0.27, "Te": 0.04}, "moment_within_spheres_of_topmost_atoms_μB": {"U": 2.74}, "their_moment_within_spheres_in_the_crystal_μB": {"U": 2.6}}, "structure": {"origin_choice": 2, "cell": {"a": 4.32, "c": 9.262}, "sites": [["U", "2c", 0.25, 0.25, 0.27], ["Sb", "2a", 0.75, 0.25, 0], ["Te", "2c", 0.25, 0.25, 0.6273]], "relaxed_in": "r²SCAN+rVV10", "starting_structure": "a measured one from the Crystallography Open Database", "slab": {"atoms": 36, "thickness_A": 13.0, "surface_cell": {"a": 4.32, "b": 18.52, "gamma": 90.0}}}, "ground_state": {"method": "r²SCAN+rVV10", "program": "dft", "energy_above_hull_meV_per_atom": 0, "magnetic_order": "ferromagnetic", "kind_of_order_is_decided_in_this_method": false}, "notes_on_the_results": {"notes": ["The final run, on a finer mesh than the relaxation's, leaves forces of up to 0.14 eV/Å, so the moves are rough.", "Another cut of this face gives 1.06 J/m².", "The remaining notes are on the crystal's structure and ground state.", "Only estimates put some other structures of this formula higher, so one may still be lower. They rest partly on a stored DFT result in the DFT code's r²SCAN, shifted by a fit to the scale of the DFT code's r²SCAN+rVV10, and partly on a structure that a learned potential relaxed, and DFT didn't.", "The ground state's moments on uranium are the spins alone, without the orbital moments that spin–orbit coupling brings. The real moments on uranium, and their order, may be quite different, and in many such metals they vanish.", "The magnetic order is undecided, since the lowest states are too close to rank with confidence."]}, "run_times": {"this_property": ["The learned potential PET-OMat, first guess at the structure, which DFT may not use (6 atoms): 9 s on 4 vCPUs (Intel Xeon).", "The learned potential PET-OMat, screening and relaxations of candidate slabs, 3 runs (at most 96 atoms): from 26 s (1 face) to 54 s (12 faces) on 16 vCPUs, summing to 1.9 min.", "r²SCAN+rVV10 relaxation in a fixed cell, 3 runs (spin-polarised, cell with vacuum): from 2.0 min (12 atoms, 81 k-points, 4 steps) to 21 min (18 atoms, 36 k-points, 5 steps) on 16 vCPUs (Intel Xeon), summing to 35 min.", "r²SCAN+rVV10 relaxation in a fixed cell (36 atoms, 18 k-points, spin-polarised, cell with vacuum, 5 steps): 2.8 h on 32 vCPUs (Intel Xeon).", "r²SCAN+rVV10 single point, 7 runs (spin-polarised): from 44 s (6 atoms, 1,170 k-points) to 31 min (18 atoms, 78 k-points, cell with vacuum) on 16 vCPUs, summing to 46 min.", "r²SCAN+rVV10 single point (36 atoms, 39 k-points, spin-polarised, cell with vacuum): 1.8 h on 32 vCPUs (Intel Xeon).", "r²SCAN+rVV10 relaxation in a fixed cell, with its SCF unconverged (36 atoms, 18 k-points, spin-polarised, cell with vacuum): 56 min on 16 vCPUs (Intel Xeon).", "r²SCAN+rVV10 single point, with its SCF unconverged (36 atoms, 39 k-points, spin-polarised, cell with vacuum): 77 min on 16 vCPUs (Intel Xeon).", "Together these used 207 vCPU-hours.", "These runs were for 4 cuts of its faces together."]}}